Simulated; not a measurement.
{"formula": "GdAgTl", "space_group": "P-6m2", "property": "orbital make-up of the electronic states", "method": {"name": "r²SCAN, with Löwdin's projections of the states", "program": "our DFT code", "known_error": "In our tests on 61 crystals, our DFT code and VASP agreed within 0.05 eV on a centre and 1 point on a share nine times in ten, but another choice of orbitals often changes a share by 10 to 60% of itself, and typically moves a centre by 0.1 eV, or by 0.3 for an early metal's d and 0.7 for a metal's p."}, "notes": ["Our DFT code projects the states on free atoms' orbitals, made orthogonal by Löwdin's method, and our own script averages over energy, so counts and shares are approximate.", "A shell's centre is the mean energy of the middle 80% of its filled states, over all its element's atoms, and its marks are the means around their 10% and 90% points. Its count includes its share of the bonds, so a formally empty shell has one too.", "r²SCAN puts Gd's filled 4f states about 3 eV too high, and its empty ones too low.", "Energies are from the Fermi level, and states are counted down to −12 eV, or −17 for Gd 5d, Tl 6s and Tl 6p. A shell may have gaps between its marks, so its centre is a mean and needn't be a level. Weight in a distant band can pull a mark far out, and the centre too.", "Densities of states are of both spins, and are converged to about 5%, except beside narrow peaks and in dips. Those at the Fermi level are averaged over about 0.1 eV, so beside a steep edge they take in its tail.", "The rest of the states lies in shells that aren't named, such as most elements' outer s, or in no orbital, as between the atoms. Most metals' empty p shells aren't projected on, so their neighbours' counts and shares take in part of that weight.", "The d shell of Gd is wide enough to take in part of the neighbours' states, so its weight in the filled states and at the Fermi level can be too high.", "These states are calculated without spin–orbit coupling, which would split Gd 4f and Tl 6p.", "The remaining notes are on the crystal's structure and ground state.", "r²SCAN can choose the wrong magnetic order in a metal."], "values": {"filled_shells": {"Gd 5d": {"electrons_per_atom": 2.1, "centre_eV": -2.07, "lower_mark_eV": -6.6, "upper_mark_eV": -0.2}, "Gd 4f": {"electrons_per_atom": 7.0, "centre_eV": -5.82, "lower_mark_eV": -5.9, "upper_mark_eV": -5.8}, "Ag 4d": {"electrons_per_atom": 9.8, "centre_eV": -4.98, "lower_mark_eV": -5.4, "upper_mark_eV": -4.4}, "Tl 6s": {"electrons_per_atom": 1.4, "centre_eV": -6.99, "lower_mark_eV": -8.3, "upper_mark_eV": -3.1}, "Tl 6p": {"electrons_per_atom": 2.5, "centre_eV": -2.03, "lower_mark_eV": -5.5, "upper_mark_eV": -0.4}}, "states_at_the_fermi_level_per_eV_per_atom": 0.54, "mean_states_per_eV_per_atom_in_ranges_from_the_fermi_level": {"−1.5 to 0 eV": 0.6, "−0.3 to 0 eV": 0.56, "0 to 0.3 eV": 0.45, "0 to 1.5 eV": 1.84}, "shares_at_the_fermi_level_percent": {"Gd 5d": 57, "Tl 6p": 27, "Ag 4d": 3, "Gd 4f": 2, "Tl 6s": 1, "the rest": 9}, "states_at_the_fermi_level_per_eV_per_atom_of_its_element": {"Gd 5d": 0.93, "Gd 4f": 0.039, "Ag 4d": 0.052, "Tl 6s": 0.018, "Tl 6p": 0.44}}, "structure": {"cell": {"a": 4.914, "c": 3.464}, "sites": [["Gd", "1a", 0, 0, 0], ["Ag", "1d", "1/3", "2/3", 0.5], ["Tl", "1f", "2/3", "1/3", 0.5]], "relaxed_in": "r²SCAN", "starting_structure": "a calculated one from the Alexandria database"}, "ground_state": {"method": "r²SCAN", "program": "our DFT code", "energy_above_hull_meV_per_atom": 0, "magnetic_order": "ferromagnetic"}, "notes_on_the_results": {"notes": ["Within 1.5 eV of the Fermi level the density of states, per eV and atom and averaged over about 0.1 eV, is highest (8.55) at +1.35 eV. It stays above half of that from +1.23 to +1.48 eV. Within 1.5 eV of the Fermi level it is lowest (0.38) at +0.35 eV."]}, "run_times": {"this_property": ["Our DFT code, r²SCAN single point with density of states (3 atoms, 640 k-points, 4,864-point k-mesh for the density of states, spin-polarised): 2.2 min on 4 vCPUs (Intel Xeon)."]}}